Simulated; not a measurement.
{"formula": "BaBeTiO4", "space_group": "Cm", "property": "band gap", "method": {"name": "HSE06, without phonons or spin–orbit coupling, but for the values that name the coupling", "program": "dft"}, "notes": ["Coordinates of k are in the reciprocal axes of the conventional cell."], "values": {"band_gap_eV": 5.83, "gap_type": "indirect", "valence_top_at": "zone-boundary point k = (0, 0, 0.5)", "conduction_bottom_at": "Γ", "least_direct_gap_eV": 5.93, "least_direct_gap_at": "Γ", "band_gap_with_spin_orbit_eV": 5.84}, "structure": {"cell": {"a": 9.086, "b": 5.501, "c": 5.176, "beta": 124.41}, "sites": [["Ba", "2a", 0, 0, 0], ["Be", "2a", 0.274, 0, 0.765], ["Ti", "2a", 0.5206, 0, 0.5126], ["O", "2a", 0.3211, 0, 0.1186], ["O", "2a", 0.4631, 0, 0.7948], ["O", "4b", 0.1564, 0.2371, 0.5749]], "relaxed_in": "r²SCAN", "starting_structure": "a calculated one, made by putting other elements into a structure from the Materials Project or the Crystallography Open Database and relaxing it with the learned potential PET-OMat"}, "ground_state": {"method": "r²SCAN", "program": "dft", "energy_above_hull_meV_per_atom": 72, "band_gap_eV": 4.84, "magnetic_order": "none"}, "notes_on_the_results": {"notes": ["The gap with spin–orbit coupling is HSE06's, plus the 0.01 eV that the coupling adds to the gap in r²SCAN on this structure."], "on_the_method": {"known_error": "In our tests on 35 oxides of early transition metals to which it gave over 4 eV, HSE06's gap was always wider than the measured one, mostly an edge of absorption, by 1.0 eV on average."}}, "run_times": {"this_property": ["HSE06 single point with band energies (7 atoms, 48 k-points, bands at 1 k-point): 8 s on 16 vCPUs (AMD EPYC).", "r²SCAN+SOC single point with band energies (7 atoms, 96 k-points, with a search for the band edges over many further k-points): 20 s on 16 vCPUs (Intel Xeon).", "Together these used 7.5 vCPU-minutes.", "Of these, the runs added for a study of the band edges with spin–orbit coupling (methods run: r²SCAN+SOC) used 5.3 vCPU-minutes.", "A calculation may also rest on runs that weren't added for it."]}}